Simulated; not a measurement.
{"series": "The ions of MCp(C4H6), in the gas", "what_changes": "the central atom, M", "about": "These values are gathered from the members' own records, and the series may have further members that aren't given here. A pair of members is compared in the methods that have both. The methods disagree on it if two put it in opposite orders, each by more than any stated margin, and it's otherwise too close to tell if one is within that margin. Signs are counted likewise. A percentage is null where the mean size is within the margin. Agreement between methods doesn't show that they're right.", "quantities": [{"quantity": "the vertical ionisation energy, in eV", "methods_and_checks": ["Single points in PySCF, in a triple-zeta basis with diffuse functions (quadruple zeta for CCSD(T)), on ωB97X-D3(BJ) structures, with a shared spin–orbit shift and, unless the value is vertical, zero-point energy. A member may never have been made. The check that follows covers only the members that are marked as within it. On 24 measured vertical ionisation energies of transition metals' compounds (d⁰ and d¹⁰ halides and oxides, metallocenes and two carbonyls), ωB97M-V is off by a mean of 0.22 eV (2.3%), which passes the limit of 5% that was set beforehand, as do its trends."], "members": [{"member": "CoCp(C4H6)", "note": "The double hybrid lies 1.28 eV outside the other functionals' range for this value. Either side may be wrong, as where one determinant describes a species badly. In the reference determinant of B2GP-PLYP-D3(BJ), CoCp(C4H6)⁺ at the neutral's structure is a mixture of spins (⟨S²⟩ is 1.48, against 0.75 for a pure doublet), which makes B2GP-PLYP-D3(BJ) less sure.", "ωB97M-V": 6.81, "PBE0-D3(BJ)": 6.69, "r²SCAN-D4": 6.79, "B2GP-PLYP-D3(BJ)": 8.09}, {"member": "RhCp(C4H6)", "ωB97M-V": 7.27, "PBE0-D3(BJ)": 7.18, "r²SCAN-D4": 7.11, "B2GP-PLYP-D3(BJ)": 7.28}, {"member": "IrCp(C4H6)", "ωB97M-V": 7.29, "PBE0-D3(BJ)": 7.22, "r²SCAN-D4": 7.15, "B2GP-PLYP-D3(BJ)": 7.34}], "agreement": {"margin": 0.05, "all methods": {"on_each_member's_sign": {"agree": 3, "disagree": 0}, "on_each_pair's_order": {"agree": 0, "disagree": 2, "too_close_to_tell": 1}}, "PBE0-D3(BJ) against ωB97M-V": {"on_each_member's_sign": {"agree": 3, "disagree": 0}, "on_each_pair's_order": {"agree": 2, "disagree": 0, "too_close_to_tell": 1}, "mean_difference": -0.0933, "mean_absolute_difference_as_percent_of_the_mean_size": 1.3, "mean_absolute_difference_in_changes_between_members_as_percent_of_their_mean_size": 10.4}, "r²SCAN-D4 against ωB97M-V": {"on_each_member's_sign": {"agree": 3, "disagree": 0}, "on_each_pair's_order": {"agree": 2, "disagree": 0, "too_close_to_tell": 1}, "mean_difference": -0.107, "mean_absolute_difference_as_percent_of_the_mean_size": 1.5, "mean_absolute_difference_in_changes_between_members_as_percent_of_their_mean_size": 29.2}, "B2GP-PLYP-D3(BJ) against ωB97M-V": {"on_each_member's_sign": {"agree": 3, "disagree": 0}, "on_each_pair's_order": {"agree": 0, "disagree": 2, "too_close_to_tell": 1}, "mean_difference": 0.447, "mean_absolute_difference_as_percent_of_the_mean_size": 6.3, "mean_absolute_difference_in_changes_between_members_as_percent_of_their_mean_size": 264.6}}}, {"quantity": "the adiabatic ionisation energy, in eV", "methods_and_checks": ["Single points in PySCF, in a triple-zeta basis with diffuse functions (quadruple zeta for CCSD(T)), on ωB97X-D3(BJ) structures, with a shared spin–orbit shift and, unless the value is vertical, zero-point energy. A member may never have been made. Each ion has the lowest form that any start reached. Other isomers weren't searched for, and may lie lower. The check that follows covers only the members that are marked as within it. On 23 measured adiabatic ionisation energies of transition metals' compounds (small oxides, carbonyls, Cp compounds and three monofluorides), ωB97M-V is off by a mean of 0.22 eV (2.9%), which passes the limit of 5% that was set beforehand, as do its trends."], "members": [{"member": "CoCp(C4H6)", "note": "The double hybrid lies 1.24 eV outside the other functionals' range for this value. Either side may be wrong, as where one determinant describes a species badly. In the reference determinant of B2GP-PLYP-D3(BJ), CoCp(C4H6)⁺ is a mixture of spins (⟨S²⟩ is 1.48, against 0.75 for a pure doublet), which makes B2GP-PLYP-D3(BJ) less sure.", "ωB97M-V": 6.4, "PBE0-D3(BJ)": 6.35, "r²SCAN-D4": 6.47, "B2GP-PLYP-D3(BJ)": 7.7}, {"member": "RhCp(C4H6)", "ωB97M-V": 6.78, "PBE0-D3(BJ)": 6.73, "r²SCAN-D4": 6.69, "B2GP-PLYP-D3(BJ)": 6.86}, {"member": "IrCp(C4H6)", "ωB97M-V": 6.82, "PBE0-D3(BJ)": 6.78, "r²SCAN-D4": 6.73, "B2GP-PLYP-D3(BJ)": 6.86}], "agreement": {"margin": 0.05, "all methods": {"on_each_member's_sign": {"agree": 3, "disagree": 0}, "on_each_pair's_order": {"agree": 0, "disagree": 2, "too_close_to_tell": 1}}, "PBE0-D3(BJ) against ωB97M-V": {"on_each_member's_sign": {"agree": 3, "disagree": 0}, "on_each_pair's_order": {"agree": 2, "disagree": 0, "too_close_to_tell": 1}, "mean_difference": -0.0467, "mean_absolute_difference_as_percent_of_the_mean_size": 0.7, "mean_absolute_difference_in_changes_between_members_as_percent_of_their_mean_size": 2.4}, "r²SCAN-D4 against ωB97M-V": {"on_each_member's_sign": {"agree": 3, "disagree": 0}, "on_each_pair's_order": {"agree": 2, "disagree": 0, "too_close_to_tell": 1}, "mean_difference": -0.0367, "mean_absolute_difference_as_percent_of_the_mean_size": 1.2, "mean_absolute_difference_in_changes_between_members_as_percent_of_their_mean_size": 38.1}, "B2GP-PLYP-D3(BJ) against ωB97M-V": {"on_each_member's_sign": {"agree": 3, "disagree": 0}, "on_each_pair's_order": {"agree": 0, "disagree": 2, "too_close_to_tell": 1}, "mean_difference": 0.473, "mean_absolute_difference_as_percent_of_the_mean_size": 7.1, "mean_absolute_difference_in_changes_between_members_as_percent_of_their_mean_size": 300.0}}}, {"quantity": "the adiabatic electron affinity, in eV", "methods_and_checks": ["Single points in PySCF, in a triple-zeta basis with diffuse functions (quadruple zeta for CCSD(T)), on ωB97X-D3(BJ) structures, with a shared spin–orbit shift and, unless the value is vertical, zero-point energy. A member may never have been made. Each ion has the lowest form that any start reached. Other isomers weren't searched for, and may lie lower. The check that follows covers only the members that are marked as within it. On 36 measured adiabatic electron affinities of transition metals' compounds (mostly oxides and carbonyls, with only two halides), ωB97M-V is off by a mean of 0.20 eV (9.8%), which passes the limit of 12% that was set beforehand, as do its trends."], "members": [{"member": "CoCp(C4H6)", "note": "CoCp(C4H6)⁻ has 2 stretched or broken Co–C bonds (2.85, 3.94 Å). So this value isn't comparable with an intact ion's. The double hybrid lies 0.84 eV outside the other functionals' range for this value. Either side may be wrong, as where one determinant describes a species badly. The quartet of CoCp(C4H6)⁻ lies too close to its doublet to be sure of its spin. Its own record has more doubts.", "ωB97M-V": 0.29, "PBE0-D3(BJ)": 0.27, "r²SCAN-D4": 0.06, "B2GP-PLYP-D3(BJ)": -0.78}, {"member": "RhCp(C4H6)", "note": "In ωB97M-V the anion lies above the neutral and a free electron, so it's at best metastable.", "ωB97M-V": -0.22, "PBE0-D3(BJ)": -0.26, "r²SCAN-D4": -0.18, "B2GP-PLYP-D3(BJ)": -0.43}, {"member": "IrCp(C4H6)", "note": "IrCp(C4H6)⁻ has 1 stretched or broken Ir–C bond (4.14 Å). So this value isn't comparable with an intact ion's. In ωB97M-V the anion lies above the neutral and a free electron, so it's at best metastable.", "ωB97M-V": -0.7, "PBE0-D3(BJ)": -0.73, "r²SCAN-D4": -0.58, "B2GP-PLYP-D3(BJ)": -0.8}], "agreement": {"margin": 0.05, "all methods": {"on_each_member's_sign": {"agree": 2, "disagree": 1}, "on_each_pair's_order": {"agree": 1, "disagree": 1, "too_close_to_tell": 1}}, "PBE0-D3(BJ) against ωB97M-V": {"on_each_member's_sign": {"agree": 3, "disagree": 0}, "on_each_pair's_order": {"agree": 3, "disagree": 0}, "mean_difference": -0.03, "mean_absolute_difference_as_percent_of_the_mean_size": 7.4, "mean_absolute_difference_in_changes_between_members_as_percent_of_their_mean_size": 2.0}, "r²SCAN-D4 against ωB97M-V": {"on_each_member's_sign": {"agree": 3, "disagree": 0}, "on_each_pair's_order": {"agree": 3, "disagree": 0}, "mean_difference": -0.0233, "mean_absolute_difference_as_percent_of_the_mean_size": 32.2, "mean_absolute_difference_in_changes_between_members_as_percent_of_their_mean_size": 35.4}, "B2GP-PLYP-D3(BJ) against ωB97M-V": {"on_each_member's_sign": {"agree": 2, "disagree": 1}, "on_each_pair's_order": {"agree": 1, "disagree": 1, "too_close_to_tell": 1}, "mean_difference": -0.46, "mean_absolute_difference_as_percent_of_the_mean_size": 114.0, "mean_absolute_difference_in_changes_between_members_as_percent_of_their_mean_size": 98.0}}}, {"quantity": "the peak of the total cross section for ionisation by electrons, in Å²", "methods_and_checks": ["The binary-encounter-Bethe (BEB) model, on PySCF's Hartree–Fock orbitals with its threshold moved to DFT's ionisation energy, or on G₀W₀'s levels from ωB97X-D3(BJ). Both have core potentials beyond Ne. On 1 measured peak cross section of a transition metal's compound, BEB on Hartree–Fock's levels is off by 0.30 Å² (2.0%), but that is too few to judge."], "members": [{"member": "CoCp(C4H6)", "BEB on Hartree–Fock's levels": 23.8, "BEB on G₀W₀'s levels": 26.8}, {"member": "RhCp(C4H6)", "BEB on Hartree–Fock's levels": 25.7, "BEB on G₀W₀'s levels": 30.6}, {"member": "IrCp(C4H6)", "BEB on Hartree–Fock's levels": 26.5, "BEB on G₀W₀'s levels": 31.3}], "agreement": {"BEB on G₀W₀'s levels against BEB on Hartree–Fock's levels": {"on_each_member's_sign": {"agree": 3, "disagree": 0}, "on_each_pair's_order": {"agree": 3, "disagree": 0}, "mean_difference": 4.23, "mean_absolute_difference_as_percent_of_the_mean_size": 16.7, "mean_absolute_difference_in_changes_between_members_as_percent_of_their_mean_size": 70.4}}}, {"quantity": "the mean static electronic polarisability, in Å³", "methods_and_checks": ["ωB97M-V without its VV10 term, in PySCF, with all electrons in x2c-TZVPPall and diffuse functions. The polarisability is the electronic part alone, from the dipole in small static fields. The check that follows covers only the members that are marked as within it. On 16 measured polarisabilities (of hydrides, halides, three metallocenes and OsO4), ωB97M-V is off by a mean of 0.31 Å³ (3.6%), which passes the limit of 6% that was set beforehand, as do its trends."], "members": [{"member": "CoCp(C4H6)", "ωB97M-V": 18.3}, {"member": "RhCp(C4H6)", "ωB97M-V": 19.7}, {"member": "IrCp(C4H6)", "ωB97M-V": 19.5}]}]}